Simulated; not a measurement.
{"formula": "Sr2Ni3PdSb4", "space_group": "P-4m2", "property": "orbital make-up of the electronic states", "method": {"name": "r²SCAN, with Löwdin's projections of the states", "program": "our DFT code", "known_error": "In our tests on 61 crystals, our DFT code and VASP agreed within 0.05 eV on a centre and 1 point on a share nine times in ten, but another choice of orbitals often changes a share by 10 to 60% of itself, and typically moves a centre by 0.1 eV, or by 0.3 for an early metal's d and 0.7 for a metal's p."}, "notes": ["Our DFT code projects the states on free atoms' orbitals, made orthogonal by Löwdin's method, and our own script averages over energy, so counts and shares are approximate.", "A shell's centre is the mean energy of the middle 80% of its filled states, over all its element's atoms, and its marks are the means around their 10% and 90% points. Its count includes its share of the bonds, so a formally empty shell has one too.", "Energies are from the Fermi level, and states are counted down to −12 eV, or −17 for Sb 5s and Sb 5p. A shell may have gaps between its marks, so its centre is a mean and needn't be a level. Weight in a distant band can pull a mark far out, and the centre too.", "Densities of states are of both spins, and are converged to about 5%, except beside narrow peaks and in dips. Those at the Fermi level are averaged over about 0.1 eV, so beside a steep edge they take in its tail.", "The rest of the states lies in shells that aren't named, such as most elements' outer s, or in no orbital, as between the atoms. Most metals' empty p shells aren't projected on, so their neighbours' counts and shares take in part of that weight.", "The empty d shell of Sr is projected on for the shares, and not for the counts.", "The d shell of Sr is wide enough to take in part of the neighbours' states, so its weight at the Fermi level can be too high.", "These states are calculated without spin–orbit coupling, which would split Sb 5p."], "structure": {"cell": {"a": 4.553, "c": 10.266}, "sites": [["Sr", "2g", 0, 0.5, 0.2443], ["Ni", "1a", 0, 0, 0], ["Ni", "2g", 0, 0.5, 0.6182], ["Pd", "1b", 0.5, 0.5, 0], ["Sb", "1c", 0.5, 0.5, 0.5], ["Sb", "1d", 0, 0, 0.5], ["Sb", "2g", 0, 0.5, 0.8668]], "relaxed_in": "r²SCAN", "starting_structure": "a calculated one from the Alexandria database"}, "values": {"filled_shells": {"Ni 3d": {"electrons_per_atom": 9.0, "centre_eV": -1.76, "lower_mark_eV": -3.1, "upper_mark_eV": -0.7}, "Pd 4d": {"electrons_per_atom": 9.4, "centre_eV": -3.29, "lower_mark_eV": -4.6, "upper_mark_eV": -1.6}, "Sb 5s": {"electrons_per_atom": 1.7, "centre_eV": -9.78, "lower_mark_eV": -11.4, "upper_mark_eV": -4.8}, "Sb 5p": {"electrons_per_atom": 3.9, "centre_eV": -3.4, "lower_mark_eV": -5.7, "upper_mark_eV": -0.8}}, "states_at_the_fermi_level_per_eV_per_atom": 0.56, "mean_states_per_eV_per_atom_in_ranges_from_the_fermi_level": {"−1.5 to 0 eV": 0.97, "−0.3 to 0 eV": 0.62, "0 to 0.3 eV": 0.47, "0 to 1.5 eV": 0.36}, "shares_at_the_fermi_level_percent": {"Ni 3d": 38, "Sb 5p": 32, "Sr 4d": 13, "Pd 4d": 7, "Sb 5s": 4, "the rest": 6}, "states_at_the_fermi_level_per_eV_per_atom_of_its_element": {"Sr 4d": 0.35, "Ni 3d": 0.71, "Pd 4d": 0.37, "Sb 5s": 0.063, "Sb 5p": 0.44}}, "ground_state": {"method": "r²SCAN", "program": "our DFT code", "energy_above_hull_meV_per_atom": 4, "magnetic_order": "none"}, "notes_on_the_results": {"notes": ["Within 1.5 eV of the Fermi level the density of states, per eV and atom and averaged over about 0.1 eV, is highest (1.76) at −1.35 eV. It stays above half of that from −2.33 to −1.07 eV, which reaches beyond those 1.5 eV. Within 1.5 eV of the Fermi level it is lowest (0.21) at the upper end of that range."]}, "run_times": {"this_property": ["Our DFT code, r²SCAN single point with density of states, 2 runs (10 atoms, 256 k-points, 1,575-point k-mesh for the density of states): 39 to 45 s each on 16 vCPUs (AMD EPYC).", "Of these, the runs added for the analysis of the shells (methods run: r²SCAN) used 12 vCPU-minutes.", "Of these, the runs added for the analysis of the Fermi level (methods run: r²SCAN) used 10 vCPU-minutes.", "A calculation may also rest on runs that weren't added for it."]}}